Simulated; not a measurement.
{"formula": "Ba3Au2Bi2", "space_group": "C2/m", "property": "electric field gradients and quadrupole couplings", "method": {"name": "r²SCAN+rVV10", "program": "dft", "known_error": "These runs use's own PAW data, which differ from the ground state's."}, "notes": ["Spin–orbit coupling is left out, which can move the gradients at and beside Au and Bi. In our tests it moved some heavy elements' by next to nothing, and Bi's in Bi₂Se₃ by over half."], "caution": "Some of these results are doubtful; see the notes after them.", "structure": {"cell": {"a": 12.293, "b": 4.967, "c": 8.559, "beta": 109.5}, "sites": [["Ba", "2a", 0, 0, 0], ["Ba", "4i", 0.1714, 0, 0.6571], ["Au", "4i", 0.3032, 0, 0.0564], ["Bi", "4i", 0.4611, 0, 0.6657]], "relaxed_in": "r²SCAN+rVV10", "starting_structure": "a calculated one from the Alexandria database"}, "values": {"sites": {"Ba1": {"Vzz_1e21_V_per_m2": 4.2, "asymmetry": 0.42, "isotope": "137Ba", "quadrupole_coupling_size_MHz": 24.0, "highest_NQR_line_MHz": 12.3}, "Ba2": {"Vzz_1e21_V_per_m2": -4.11, "asymmetry": 0.31, "isotope": "137Ba", "quadrupole_coupling_size_MHz": 23.4, "highest_NQR_line_MHz": 11.9}, "Au": {"Vzz_1e21_V_per_m2": 37.2, "asymmetry": 0.12, "isotope": "197Au", "quadrupole_coupling_size_MHz": 492, "highest_NQR_line_MHz": 247}, "Bi": {"Vzz_1e21_V_per_m2": 75.2, "asymmetry": 0.59, "Vzz_axis": "towards a neighbouring Bi", "isotope": "209Bi", "quadrupole_coupling_size_MHz": 767, "highest_NQR_line_MHz": 124}}}, "ground_state": {"method": "r²SCAN+rVV10", "program": "dft", "energy_above_hull_meV_per_atom": 78, "magnetic_order": "none"}, "notes_on_the_results": {"notes": ["The gradients are for atoms at rest. Vzz is the tensor's principal value of largest size. A coupling is the size of eQVzz/h, for the isotope's tabulated quadrupole moment Q (Stone, IAEA, INDC(NDS)-0833, 2021, and for Bi arXiv:2503.19488). A site's number counts its element's sites in the structure's order.", "By Löwdin's projections in the DFT code, Bi's p orbital along the axis of Vzz holds 1.00 electrons, and the two across it 1.34 each on average. These counts move charge from anions to cations, so they compare only between sites with like neighbours, and to about 0.03 electron. In our tests such counts followed large changes of a gradient, but not always those of about 10%.", "The gradient at Au is less sure than the known error says. Those of linear gold(I) were 11 to 38% too small, and those of square-planar gold(III) up to 1.9 mm/s off, most of all where the measured one is near zero.", "At Ba1, Ba2 and Au, a coarser mesh of k-points may change the gradient by up to a quarter, or by 0.04 × 10²¹ V/m² where it is small."]}, "run_times": {"this_property": ["r²SCAN+rVV10 single point with electric field gradients (7 atoms, 1,728 k-points): 31 s on 16 vCPUs (Intel Xeon).", "r²SCAN+rVV10 single point with electric field gradients on a coarser k-mesh as a check (7 atoms, 800 k-points): 65 s on 4 vCPUs (Intel Xeon).", "r²SCAN+rVV10 single point (7 atoms, 400 k-points): 18 s on 16 vCPUs (AMD EPYC).", "Together these used 17 vCPU-minutes."]}}